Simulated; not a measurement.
{"formula": "Gd4VO4Se4", "space_group": "C2/m", "property": "Bader charges", "method": {"name": "r²SCAN, with Bader's analysis of the density", "program": "our DFT code", "known_error": "In our tests on over 100 crystals, our DFT code's and VASP's mean charges of an element differed by 0.01 e in the median, and by about 0.3 e at most, in perchlorates, where our DFT code's match a calculation with all the electrons."}, "notes": ["Sites are numbered by element in the order of the structure's list, and are given only where an element's atoms differ by 0.05 e or more.", "A Bader charge is not an oxidation state: in a salt it's usually smaller, and in an alloy it also counts how the atoms share the space.", "Our own script averages the atoms' charges, and gives any maximum of the density on a bond between two like atoms of a non-metal or metalloid to those atoms.", "The remaining notes are on the crystal's structure and ground state.", "r²SCAN can choose the wrong magnetic order, or give one to a crystal that really has none."], "caution": "The crystal's structure or ground state is in some doubt; see the notes after the results.", "structure": {"cell": {"a": 15.911, "b": 3.774, "c": 9.574, "beta": 118.22}, "sites": [["Gd", "4i", 0.2228, 0, 0.3226], ["Gd", "4i", 0.4757, 0, 0.6705], ["V", "2a", 0, 0, 0], ["O", "4i", 0.0503, 0, 0.2162], ["O", "4i", 0.318, 0, 0.5917], ["Se", "4i", 0.1161, 0, 0.6327], ["Se", "4i", 0.3812, 0, 0.9836]], "relaxed_in": "r²SCAN", "starting_structure": "a calculated one from the Open Quantum Materials Database"}, "values": {"mean_charges_e": {"Gd": 2.04, "V": 1.78, "O": -1.32, "Se": -1.17}, "charges_of_unlike_sites_e": {"Gd1": 2.07, "Gd2": 2.01, "O1": -1.28, "O2": -1.35, "Se1": -1.3, "Se2": -1.04}, "mean_basin_volumes_Å3": {"Gd": 15.6, "V": 9.0, "O": 12.0, "Se": 33.4}}, "ground_state": {"method": "r²SCAN", "program": "our DFT code", "energy_above_hull_meV_per_atom": 0, "magnetic_order": "ferrimagnetic", "kind_of_order_is_decided_in_this_method": false}, "notes_on_the_results": {"notes": ["The remaining notes are on the crystal's structure and ground state.", "The magnetic order is undecided, since the lowest states are too close to rank with confidence.", "Without a U, the gap in r²SCAN of a compound with moments on an open d shell can be several times too narrow."]}, "run_times": {"this_property": ["Our DFT code, r²SCAN single point with Bader charges (13 atoms, 144 k-points, spin-polarised): 71 s on 16 vCPUs (Intel Xeon)."]}}